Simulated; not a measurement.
{"formula": "Sc3Ni2Ir", "space_group": "P4/mmm", "property": "electric field gradients and quadrupole couplings", "method": {"name": "r²SCAN", "program": "dft", "known_error": "These runs use's own PAW data, which differ from the ground state's."}, "notes": ["The gradients are for atoms at rest. Vzz is the tensor's principal value of largest size. A coupling is the size of eQVzz/h, for the isotope's tabulated quadrupole moment Q (Stone, IAEA, INDC(NDS)-0833, 2021). A site's number counts its element's sites in the structure's order.", "Spin–orbit coupling is left out, which can move the gradients at and beside Ir. In our tests it moved some heavy elements' by next to nothing, and Bi's in Bi₂Se₃ by over half."], "caution": "Some of these results are doubtful; see the notes after them.", "values": {"sites": {"Sc1": {"Vzz_1e21_V_per_m2": -0.15, "asymmetry": 0.0, "isotope": "45Sc", "quadrupole_coupling_size_MHz": 0.788, "highest_NQR_line_MHz": 0.169}, "Sc2": {"Vzz_1e21_V_per_m2": -0.42, "asymmetry": 0.0, "isotope": "45Sc", "quadrupole_coupling_size_MHz": 2.22, "highest_NQR_line_MHz": 0.475}, "Ni": {"Vzz_1e21_V_per_m2": null}, "Ir": {"Vzz_1e21_V_per_m2": 5.83, "asymmetry": 0.0, "Vzz_axis": "along c", "isotope": "191Ir", "quadrupole_coupling_size_MHz": 115, "highest_NQR_line_MHz": 57.5}}}, "structure": {"cell": {"a": 3.152, "c": 9.627}, "sites": [["Sc", "1a", 0, 0, 0], ["Sc", "2g", 0, 0, 0.3284], ["Ni", "2h", 0.5, 0.5, 0.1629], ["Ir", "1d", 0.5, 0.5, 0.5]], "relaxed_in": "r²SCAN", "starting_structure": "a calculated one from the Alexandria database"}, "ground_state": {"method": "r²SCAN", "program": "dft", "energy_above_hull_meV_per_atom": 18, "magnetic_order": "none"}, "notes_on_the_results": {"notes": ["In 10²¹ V/m², Vzz comes out as −0.07 (asymmetry 0.00) at Ni. That isn't given as a value, since it changes much with the k-points.", "By Löwdin's projections in the DFT code, Ir's d orbitals hold 8.12 electrons, and dxy + dx²−y² − (dxz + dyz)/2 − dz² is −0.06, with z along the axis of Vzz. These counts move charge from anions to cations, so they compare only between sites with like neighbours, and to about 0.03 electron. A positive imbalance makes Vzz more positive, but uneven p orbitals, which aren't counted, often outweigh it.", "The gradient at Ir is less sure than the known error says.", "At Sc1 and Sc2, a coarser mesh of k-points may change the gradient by up to a quarter, or by 0.04 × 10²¹ V/m² where it is small.", "The remaining notes are on the crystal's structure and ground state.", "Another structure of this formula, one from Alexandria in space group P-3m1, lies 15 meV per atom below the crystal."]}, "run_times": {"this_property": ["r²SCAN single point with electric field gradients (6 atoms, 3,888 k-points): 48 s on 4 vCPUs (Intel Xeon).", "r²SCAN single point with electric field gradients on a coarser k-mesh as a check (6 atoms, 1,960 k-points): 19 s on 4 vCPUs (Intel Xeon).", "r²SCAN single point (6 atoms, 968 k-points): 17 s on 4 vCPUs (AMD EPYC).", "Together these used 5.6 vCPU-minutes."]}}